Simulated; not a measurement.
{"formula": "Bi2OS2", "space_group": "Cmc2_1", "property": "Raman spectrum", "method": {"name": "harmonic modes at Γ, from force constants, Born charges and Raman tensors by perturbation theory in r²SCAN, with Placzek's formula for a powder's areas at 532 nm and 300 K, off resonance", "program": "The DFT code, with our own scripts for the modes, their symmetries and their areas", "known_error": "In our tests on 40 insulators, half of 110 measured Raman lines were met within 1.4%, and nine in ten within 7%; the line of largest area was the one that is measured strongest in 8 of 10 crystals (whose spectra we took from memory), and no efficiency was set against a measured one."}, "notes": ["Strongest means of largest area. Widths aren't calculated, and a narrow line may stand taller.", "Only a few kinds of bond are examined in naming a mode's motion, so it may also stretch others.", "The vibrations are calculated without spin–orbit coupling, which can shift them with such heavy atoms.", "Stability away from Γ wasn't calculated.", "The remaining notes are on the crystal's structure and ground state.", "Without spin–orbit coupling, the gap in r²SCAN of a compound of Pb, Bi or Po can be far wider than the real one, as it is in PbTe and Bi₂Te₃.", "With spin–orbit coupling a gap in r²SCAN is usually too narrow, so it needn't be nearer the real one than the gap without."], "caution": "Some of these results are doubtful; see the notes after them.", "structure": {"cell": {"a": 3.924, "b": 15.401, "c": 7.515}, "sites": [["Bi", "4a", 0, 0.0577, 0], ["Bi", "4a", 0, 0.3298, 0.1389], ["O", "4a", 0, 0.1005, 0.7203], ["S", "4a", 0, 0.2989, 0.5002], ["S", "4a", 0, 0.4545, 0.8685]], "relaxed_in": "r²SCAN", "starting_structure": "a calculated one from the Alexandria database"}, "values": {"lines_allowed_by_symmetry": 27, "strongest_line_cm-1": 210, "strongest_line_percent_of_area": 17, "strongest_line_efficiency_1e-9_per_cm_per_sr": 3500, "total_efficiency_1e-9_per_cm_per_sr": 21000, "lines": [{"frequency_cm-1": 38, "symmetry": "A2", "area_percent_of_strongest": null, "kinetic_energy_and_motion": "Bi 100%"}, {"frequency_cm-1": 42, "symmetry": "A1", "area_percent_of_strongest": null, "kinetic_energy_and_motion": "Bi 94%"}, {"frequency_cm-1": 48, "symmetry": "B2", "area_percent_of_strongest": null, "kinetic_energy_and_motion": "Bi 82%"}, {"frequency_cm-1": 51, "symmetry": "A2", "area_percent_of_strongest": 35, "kinetic_energy_and_motion": "Bi 97%"}, {"frequency_cm-1": 58, "symmetry": "B1", "area_percent_of_strongest": 35, "kinetic_energy_and_motion": "Bi 98%"}, {"frequency_cm-1": 88, "symmetry": "B2", "area_percent_of_strongest": 3, "kinetic_energy_and_motion": "Bi 84%, S 15%"}, {"frequency_cm-1": 89, "symmetry": "A1", "area_percent_of_strongest": 15, "kinetic_energy_and_motion": "Bi 88%"}, {"frequency_cm-1": 97, "symmetry": "B1", "area_percent_of_strongest": 9, "kinetic_energy_and_motion": "S 74%, Bi 16%"}, {"frequency_cm-1": 106, "symmetry": "A1", "area_percent_of_strongest": 40, "kinetic_energy_and_motion": "Bi 98%"}, {"frequency_cm-1": 126, "symmetry": "B2", "area_percent_of_strongest": 7, "kinetic_energy_and_motion": "Bi 74%, S 25%"}, {"frequency_cm-1": 138, "symmetry": "B2", "area_percent_of_strongest": 50, "kinetic_energy_and_motion": "S 59%, Bi 25%, O 16%"}, {"frequency_cm-1": 148, "symmetry": "A1", "area_percent_of_strongest": 22, "kinetic_energy_and_motion": "S 94%"}, {"frequency_cm-1": 155, "symmetry": "A2", "area_percent_of_strongest": 10, "kinetic_energy_and_motion": "S 99%"}, {"frequency_cm-1": 163, "symmetry": "B2", "area_percent_of_strongest": 20, "kinetic_energy_and_motion": "S 63%, Bi 37%"}, {"frequency_cm-1": 176, "symmetry": "A1", "area_percent_of_strongest": 31, "kinetic_energy_and_motion": "S 80%"}, {"frequency_cm-1": 209, "symmetry": "B1", "area_percent_of_strongest": 61, "kinetic_energy_and_motion": "S 98%"}, {"frequency_cm-1": 210, "symmetry": "A1", "area_percent_of_strongest": 100, "kinetic_energy_and_motion": "S 88%"}, {"frequency_cm-1": 212, "symmetry": "A2", "area_percent_of_strongest": 5, "kinetic_energy_and_motion": "S 96%"}, {"frequency_cm-1": 238, "symmetry": "A1", "area_percent_of_strongest": 83, "kinetic_energy_and_motion": "S 90%"}, {"frequency_cm-1": 247, "symmetry": "B2", "area_percent_of_strongest": 17, "kinetic_energy_and_motion": "S 87%"}, {"frequency_cm-1": 263, "symmetry": "B2", "area_percent_of_strongest": 2, "kinetic_energy_and_motion": "S 80%, O 18%"}, {"frequency_cm-1": 275, "symmetry": "A1", "area_percent_of_strongest": 19, "kinetic_energy_and_motion": "O 79%"}, {"frequency_cm-1": 305, "symmetry": "B2", "area_percent_of_strongest": "<1", "kinetic_energy_and_motion": "O 54%, S 43%"}, {"frequency_cm-1": 326, "symmetry": "B1", "area_percent_of_strongest": 1, "kinetic_energy_and_motion": "O 87%; stretches Bi–O"}, {"frequency_cm-1": 331, "symmetry": "A2", "area_percent_of_strongest": 23, "kinetic_energy_and_motion": "O 98%; stretches Bi–O"}, {"frequency_cm-1": 451, "symmetry": "A1", "area_percent_of_strongest": 7, "kinetic_energy_and_motion": "O 91%; stretches Bi–O"}, {"frequency_cm-1": 466, "symmetry": "B2", "area_percent_of_strongest": 3, "kinetic_energy_and_motion": "O 96%; stretches Bi–O"}], "optical_modes_by_where_symmetry_allows_them": {"Raman": "5A2", "Raman and infrared": "9A1 + 4B1 + 9B2"}, "mean_electronic_permittivity": 9.94}, "ground_state": {"method": "r²SCAN", "program": "dft", "energy_above_hull_meV_per_atom": 33, "magnetic_order": "none"}, "notes_on_the_results": {"notes": ["Its lines under 50 cm⁻¹ aren't counted among the strongest, in the shares or in the efficiencies. They lie close to the laser's own line, and their areas go nearly as the inverse square of an unsure frequency. As calculated, and in percent of the strongest line above 50 cm⁻¹, those areas are 192 at 38, 59 at 42 and 7 at 48 cm⁻¹.", "The line at 238 cm⁻¹ is 83% as strong as the strongest, so a small error could make them change places.", "A spectrum might not resolve the strongest and the lines at 208.9 and 212.1 cm⁻¹. As one line, they would have an efficiency of 5716 × 10⁻⁹ per cm and steradian, but only vibrations that symmetry makes equal count as one line here.", "In the vibration at 210 cm⁻¹, with the largest move of an atom taken as 0.1 Å, the first-order changes of length include +0.01 to +0.02 Å for Bi–O (2.20 to 2.32 Å long) and −0.09 to +0.05 Å for Bi–S (2.71 to 2.98 Å long, and changing most at 2.80).", "For the three strongest lines above 50 cm⁻¹, the sites with at least 15% of the kinetic energy are: S2 (51%) and S1 (37%) in the A1 line at 210 cm⁻¹; S2 (81%) in the A1 line at 238 cm⁻¹; S2 (69%) and S1 (30%) in the B1 line at 209 cm⁻¹. An element's sites are numbered in the structure's order.", "With a least direct gap of only 1.85 eV in r²SCAN, the Raman strengths are rough, and in our test a gap of 1.2 eV gave ZnO the wrong strongest line. They grow fast as a gap narrows, so any error in the gap shows in them, and a laser of 2.33 eV that is near the real gap, or above it, gives other strengths, by resonance.", "Polar modes are given at their transverse frequencies, with only the Raman area that is scattered within about 15 cm⁻¹ of those. Their longitudinal and oblique waves scatter at other frequencies, up to 490 cm⁻¹, and are left out of the lines, the total and the shares.", "The remaining notes are on the crystal's structure and ground state.", "The crystal lies 33 meV per atom above another structure of this formula, one from the Materials Project in space group P4/nmm."]}, "run_times": {"this_property": ["r²SCAN DFPT Γ-point phonons, permittivity and Born charges with their ground state (10 atoms, 80 k-points, further k-points of its own for the field's response): 61 s on 16 vCPUs (AMD EPYC).", "r²SCAN DFPT Raman tensors and χ⁽²⁾ with their ground state (10 atoms, 108 k-points, 405-point k-mesh for the density and further k-points of its own for the field's response): 2.0 min on 16 vCPUs (AMD EPYC).", "Together these used 48 vCPU-minutes."]}}